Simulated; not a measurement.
{"material": "amorphous Ni₅₀B₃₃W₁₇", "nominal_atomic_percent": {"B": 33.0, "Ni": 50.0, "W": 17.0}, "how_its_cells_were_made": "The learned potential PET-MAD-S 1.6 cooled 6 melts of about 100 atoms (starting temperature 3700 to 4000 K) at 100 to 110 K/ps, with its pressure corrected to DFT's, to 45% of their starting temperature, and then to 300 K in a few ps. VASP, in r²SCAN at one k-point, without spin, then relaxed each glass's atoms and volume at 0 K. So fast a quench leaves more disorder than a real glass has, and the composition may really crystallise or unmix.", "cells": 6, "density": {"method": "The volume that VASP's r²SCAN gave after the learned potential's quench.", "known_error": "Against 31 measured amorphous metals it was 3% high on average, and its root-mean-square error in a change was 9%.", "g_per_cm3": 10.8}, "resistivity": {"method": "Calculated by the Kubo–Greenwood formula, in r²SCAN without spin, by our plane-wave PAW DFT code, at 500 eV on a shifted 3×3×3 mesh. The formula's delta function is broadened to a half-width of 0.1 eV at 1/e of its height. The cells' conductivities are averaged over the axes and then over the cells. The structure is VASP's relaxed one, with no thermal motion, so the temperature enters only by the Fermi function. Spin–orbit coupling, localisation beyond the cell, and a real sample's impurities, voids and surfaces are left out.", "known_error": "It narrowly missed our bar on 93 measured amorphous metals with under 40% of Mn, Fe and Co. It was about 10% low on average, and the root-mean-square error of the logarithm was 26% (32% among films), against 53% for one constant. By a split made afterwards, the 71 that are based on transition metals give 21% against 28%, with 83% of clearly different pairs in the right order, where our bar is 85%. All ten that measure over 300 µΩ cm came out at 0.4 to 0.7 of that. Only one of the 93 held nitrogen, and none was a boride or phosphide of an early transition metal.", "numerical_tests": "In tests on other cells, a 4×4×4 mesh moved seven resistivities by −2 to +7%. In PBEsol, 200 atoms moved three glasses' by about 1%, and raised a better conductor's by 19%. Our own sum on VASP's matrix elements agreed within 3% in three cells, in r²SCAN and PBEsol.", "cautions": ["Some of these results are doubtful; see the notes after them."], "at_300_k_microohm_cm": 168.0, "its_standard_error_over_the_cells": 6.0, "by_cell_microohm_cm": {"1": 163.0, "2": 155.0, "3": 179.0, "4": 152.0, "5": 175.0, "6": 192.0}, "at_other_broadenings_microohm_cm": {"0.05 eV": 178.0, "0.2 eV": 164.0, "0.4 eV": 158.0}, "notes_on_the_results": {"cautions": ["In cells 1, 3, 5 and 6, the program found no broadening at which the conductivity is level at 300 K.", "Among the checked alloys that were calculated at 100 to 200 µΩ cm, one constant did as well as this method (22%), so a small difference from another such alloy may not be real."]}}, "thermal_conductivity": {"method": "The electrons' part is from the same Kubo–Greenwood sums, in r²SCAN without spin, by our plane-wave PAW DFT code. The vibrations' part is by the harmonic theory of Allen and Feldman, in r²SCAN without spin, by our plane-wave PAW DFT code. That relaxed the atoms of cells 1 and 2 again, and found the force constants by perturbation theory, at 500 eV and Γ with the levels smeared by 0.2 eV. They were interpolated to 4×4×4 wavevectors, and the theory's delta function was given a standard deviation of 0.76 to 0.79 meV. The structure is frozen at every temperature. Anharmonicity and the long free paths of sound waves are left out.", "known_error": "It failed our check on 17 totals from laboratories, with a root-mean-square error of the logarithm of 44%, against 42% for a guess from one resistivity for all. Without one paper's three Fe–Sn films, whose values are indirect, those are 27 and 39%. By a split made afterwards, the seven non-magnetic ones, all bulk glasses of Zr or Pd, give 9 and 15%, but are too few to judge by. The electrons' part has the resistivity's error. In five non-magnetic glasses the vibrations' part was 0.4 to 0.8 of what the measured total leaves after the Wiedemann–Franz law. Only room temperature was compared.", "total_at_300_k_w_per_m_k": 4.97, "electrons_part_at_300_k_w_per_m_k": 4.34, "their_lorenz_number_v2_per_k2": 2.44e-08, "vibrations_part_at_300_k_w_per_m_k": 0.63, "total_by_temperature_w_per_m_k": {"100 K": 1.91, "150 K": 2.73, "200 K": 3.49, "250 K": 4.24, "300 K": 4.97, "400 K": 6.44, "500 K": 7.9, "600 K": 9.38}}, "thermopower": {"method": "The same Kubo–Greenwood sums, in r²SCAN without spin, by our plane-wave PAW DFT code.", "known_error": "It isn't converged in the mesh or the broadening, and halving or doubling that flipped its sign in about a third of 270 alloys. In three papers' nine glasses, eight of them based on Ca or Ga, its sign was right, and its root-mean-square error was 4 µV/K, against 6 for guessing zero. It didn't follow their changes with composition.", "at_300_k_microvolt_per_k": 2.4, "its_standard_error_over_the_cells": 1.0, "at_other_broadenings_microvolt_per_k": {"0.05 eV": 1.2, "0.2 eV": 2.2}}, "density_of_states": {"method": "Our sums over the same levels, in r²SCAN without spin, by our plane-wave PAW DFT code, each broadened by exp(−x²/s²) with s = 0.15 eV, and counting both spins.", "known_error": "It wasn't checked against measurements. A measured Sommerfeld coefficient is larger than the bare one, by the electrons' coupling to vibrations and spins.", "at_the_fermi_level_per_ev_and_atom": 0.53, "bare_sommerfeld_coefficient_mj_per_k2_and_mole_of_atoms": 1.3, "by_depth_below_the_fermi_level_per_ev_and_atom": {"0.5 eV": 0.83, "1 eV": 1.19, "1.5 eV": 1.38, "2 eV": 1.31, "2.5 eV": 1.26, "3 eV": 1.34, "3.5 eV": 1.24, "4 eV": 0.96, "4.5 eV": 0.82, "5 eV": 0.6, "5.5 eV": 0.44, "6 eV": 0.36, "6.5 eV": 0.32, "7 eV": 0.25, "7.5 eV": 0.17, "8 eV": 0.15}}, "thermodynamics": {"method": "Our harmonic sums over the modes of cells 1 and 2, in r²SCAN without spin, by our plane-wave PAW DFT code, at constant volume and with no part for electrons or spins.", "known_error": "They weren't checked against measurements. They leave out anharmonicity, expansion, the glass transition and the configurational entropy.", "heat_capacity_j_per_g_k": {"100 K": 0.161, "150 K": 0.226, "200 K": 0.269, "250 K": 0.299, "300 K": 0.32, "400 K": 0.345, "500 K": 0.359, "600 K": 0.367}, "vibrational_entropy_at_300_k_j_per_k_and_mole_of_atoms": 24.1, "zero_point_energy_mev_per_atom": 55.1}, "run_times": ["r²SCAN ground state and Kubo–Greenwood sums in our DFT code, 6 runs (98 to 102 atoms): 110 to 132 s each on 16 vCPUs (AMD EPYC).", "r²SCAN relaxation, perturbation theory and Allen–Feldman sums in our DFT code, 2 runs (98 to 102 atoms): 454 to 484 s each on 16 vCPUs (AMD EPYC)."]}